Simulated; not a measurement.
{"formula": "La2Ir2Ga", "space_group": "C2/c", "property": "orbital make-up of the electronic states", "method": {"name": "r²SCAN, with Löwdin's projections of the states", "program": "our DFT code", "known_error": "In our tests on 61 crystals, our DFT code and VASP agreed within 0.05 eV on a centre and 1 point on a share nine times in ten, but another choice of orbitals often changes a share by 10 to 60% of itself, and typically moves a centre by 0.1 eV, or by 0.3 for an early metal's d and 0.7 for a metal's p."}, "notes": ["Our DFT code projects the states on free atoms' orbitals, made orthogonal by Löwdin's method, and our own script averages over energy, so counts and shares are approximate.", "A shell's centre is the mean energy of the middle 80% of its filled states, over all its element's atoms, and its marks are the means around their 10% and 90% points. Its count includes its share of the bonds, so a formally empty shell has one too.", "Energies are from the Fermi level, and states are counted down to −12 eV, or −17 for La 5d, Ga 4s and Ga 4p. A shell may have gaps between its marks, so its centre is a mean and needn't be a level. Weight in a distant band can pull a mark far out, and the centre too.", "Densities of states are of both spins, and are converged to about 5%, except beside narrow peaks and in dips. Those at the Fermi level are averaged over about 0.1 eV, so beside a steep edge they take in its tail.", "The rest of the states lies in shells that aren't named, such as most elements' outer s, or in no orbital, as between the atoms. Most metals' empty p shells aren't projected on, so their neighbours' counts and shares take in part of that weight.", "The d shell of La is wide enough to take in part of the neighbours' states, so its weight in the filled states and at the Fermi level can be too high.", "The f shell of La is empty in the free atom, so its count is mixed in from other states, and its weight in the filled states and at the Fermi level depends much on the projection.", "These states are calculated without spin–orbit coupling, which would split Ir 5d."], "values": {"filled_shells": {"La 5d": {"electrons_per_atom": 2.1, "centre_eV": -2.7, "lower_mark_eV": -5.6, "upper_mark_eV": -0.5}, "La 4f": {"electrons_per_atom": 0.2, "centre_eV": -2.04, "lower_mark_eV": -3.7, "upper_mark_eV": -0.4}, "Ir 5d": {"electrons_per_atom": 8.0, "centre_eV": -2.59, "lower_mark_eV": -4.0, "upper_mark_eV": -1.2}, "Ga 4s": {"electrons_per_atom": 1.2, "centre_eV": -6.82, "lower_mark_eV": -7.8, "upper_mark_eV": -2.3}, "Ga 4p": {"electrons_per_atom": 2.1, "centre_eV": -2.74, "lower_mark_eV": -4.9, "upper_mark_eV": -0.4}}, "states_at_the_fermi_level_per_eV_per_atom": 0.44, "mean_states_per_eV_per_atom_in_ranges_from_the_fermi_level": {"−1.5 to 0 eV": 0.66, "−0.3 to 0 eV": 0.54, "0 to 0.3 eV": 0.56, "0 to 1.5 eV": 0.8}, "shares_at_the_fermi_level_percent": {"La 5d": 37, "Ir 5d": 28, "Ga 4p": 17, "La 4f": 5, "Ga 4s": 1, "the rest": 11}, "states_at_the_fermi_level_per_eV_per_atom_of_its_element": {"La 5d": 0.4, "La 4f": 0.057, "Ir 5d": 0.31, "Ga 4s": 0.029, "Ga 4p": 0.38}}, "structure": {"cell": {"a": 10.14, "b": 5.698, "c": 7.921, "beta": 103.93}, "sites": [["La", "8f", 0.146, 0.152, 0.1472], ["Ir", "8f", 0.1331, 0.3624, 0.5064], ["Ga", "4e", 0, 0.6277, 0.25]], "relaxed_in": "r²SCAN", "starting_structure": "a calculated one from the Alexandria database"}, "ground_state": {"method": "r²SCAN", "program": "our DFT code", "energy_above_hull_meV_per_atom": 0, "magnetic_order": "none"}, "notes_on_the_results": {"notes": ["Within 1.5 eV of the Fermi level the density of states, per eV and atom and averaged over about 0.1 eV, is highest (1.06) at +1.20 eV. Within 1.5 eV of the Fermi level it is lowest (0.43) at −0.80 eV."]}, "run_times": {"this_property": ["Our DFT code, r²SCAN single point with density of states (10 atoms, 245 k-points, 1,764-point k-mesh for the density of states): 50 s on 16 vCPUs (AMD EPYC)."]}}